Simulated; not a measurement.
{"formula": "ScUO4", "space_group": "P2_1/c", "property": "band gap", "method": {"name": "HSE06, without phonons or spin–orbit coupling", "program": "dft", "known_error": "We have no test on such magnets, and in our tests on four magnetic dioxides of actinides HSE06 missed the measured gap by 0.3 eV on average."}, "notes": ["Whether the gap is direct is judged in the zone of the magnetic cell, which is twice as large as the crystal's primitive cell and folds its bands.", "Spin–orbit coupling, which is left out, splits a partly filled f shell, and may change this gap markedly.", "The remaining notes are on the crystal's structure and ground state.", "The ground state's moments on uranium are the spins alone, without the orbital moments that spin–orbit coupling brings. The real moments on uranium, and their order, may be quite different, or they may vanish.", "r²SCAN+U can choose the wrong magnetic order, or give one to a crystal that really has none."], "caution": "The crystal's structure or ground state is in some doubt; see the notes after the results.", "structure": {"cell": {"a": 5.889, "b": 4.974, "c": 6.049, "beta": 112.28}, "sites": [["Sc", "2a", 0, 0, 0], ["U", "2d", 0.5, 0, 0.5], ["O", "4e", 0.158, 0.1921, 0.3454], ["O", "4e", 0.3412, 0.6859, 0.6465]], "relaxed_in": "r²SCAN+U (U = 1 eV on uranium)", "starting_structure": "a guess, made by putting other elements into another crystal's structure, and relaxing or resizing it with learned potentials"}, "values": {"band_gap_eV": 3.6, "gap_type": "direct", "least_direct_gap_eV": 3.6, "band_gap_with_spin_orbit_eV": null, "sizes_of_the_largest_moments_within_atomic_spheres_μB": {"U": 0.87}}, "ground_state": {"method": "r²SCAN+U", "program": "dft", "energy_above_hull_meV_per_atom": 13, "band_gap_eV": 2.25, "band_gap_with_spin_orbit_eV": 2.02, "magnetic_order": "antiferromagnetic"}, "notes_on_the_results": {"notes": ["HSE06 with spin–orbit coupling isn't set up here for magnets. The change that the coupling makes in r²SCAN+U would leave a gap of 3.36 eV, but what it does to this partly filled shell there needn't hold in HSE06.", "The remaining notes are on the crystal's structure and ground state.", "The crystal lies 13 meV per atom above another structure of this formula, one from our own calculations in space group P2_1/c too but with its atoms arranged differently."]}, "run_times": {"this_property": ["HSE06 single point with band energies, 2 runs (24 atoms, 24 k-points, bands at 5 k-points, spin-polarised): 6.0 to 8.7 min each on 16 vCPUs (AMD EPYC).", "PBEsol+U single point, 2 runs (24 atoms, 8 k-points, spin-polarised): 22 to 27 s each on 4 vCPUs (AMD EPYC).", "PBEsol+U search for the lowest filling of the orbitals (24 atoms, 8 k-points, spin-polarised, light settings): 72 s on 4 vCPUs (AMD EPYC).", "Together these used 4.0 vCPU-hours."]}}